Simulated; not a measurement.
{"property": "core-level binding energies and their shifts (XPS)", "surface": "amorphous SiO₂ with 4.1 OH per nm²", "species": "EtI (iodoethane), adsorbed whole. No atom of it is within bonding distance of the surface. It accepts 2 hydrogen bonds.", "structure_from": "r²SCAN+rVV10 in our DFT code relaxed it, after a search with a learned potential. It's the lowest structure found in which the adsorbate stays whole, and its reactions, which may lead lower, weren't searched for. In that functional it lies at -0.75 eV from the clean slab and the free adsorbate.", "series": ["Core levels after adsorption of ethyl compounds, EtX, on amorphous SiO₂ with 4.1 OH per nm², changing the head group X", "Core levels after adsorption of EtI on hydroxylated amorphous oxides, changing the oxide", "Core levels after adsorption of EtI on the metals, nitrides and oxides that meet in selective deposition, changing the surface", "Core levels after adsorption of EtI on amorphous SiO₂, changing how the surface is ended"], "slab": "The slab was cut from a glass that the learned potential PET-MAD-S 1.6 quenched from the melt, and that r²SCAN+rVV10 relaxed to zero stress. Its lower part is held, and the cut bonds there are capped with H or OH. That potential chose which silanols to condense, and annealed the top, and r²SCAN+rVV10 then chose among several forms. Here its cell has 60 O, 29 Si, 17 H, 2 C and I in all, on 1.45 nm², which makes 0.69 of the added species per nm². This is one patch of 1.5 nm² of one glass, whose sites differ from each other and from other patches'. It has strained small rings, and hollows about 5 Å deep. The clean face is metastable, as a rearranged form of a slab of 101 atoms lies about 1.6 eV lower in r²SCAN+rVV10.", "definition": "A binding energy is the energy that takes one electron out of that atom's core shell, with the other electrons relaxed and the nuclei held, as in the main line of an X-ray photoelectron spectrum (XPS). It counts from the clean face's vacuum level, with the substrate's own lines held where they are on the clean face, as spectra are aligned in practice. A measured spectrum counts from the sample's Fermi level, and so lies several eV lower, so it's the distances between the lines here, the substrate's included, that compare with one. A shift is this line less the other, so that a positive one is a higher binding energy. Its initial-state part is the change in the depth of the shell's Kohn–Sham level without a hole, and its final-state part is the rest, which is negative where the hole is better screened. Satellites, multiplets and vibrations are left out.", "method": "Plane-wave PAW DFT in VASP 6.6.1, in r²SCAN, HSE06 and PBEsol, all on that one structure, with a cutoff of 450 eV, real-space projectors, Gaussian smearing of 0.05 eV, the Γ point, and the Coulomb kernel cut off across the vacuum. The PAW files are O, Si_GW, H, C and I. Each energy is the difference of two self-consistent total energies, with and without the hole (ΔSCF). The hole is spherical and has no spin, and the rest of the core is frozen. The runs have no spin. The electron leaves the slab. Our own classical correction turns the thin slab, with a hole in every cell, into a thick solid with one hole. It treats the hole as a charge in a layered dielectric (after Komsa and Pasquarello, Phys. Rev. Lett. 110, 095505, 2013), whose permittivity is the slab's own answer to a field in r²SCAN. With a hole the bands' fillings are held, with few or no empty bands, so VASP's warnings of too few bands and of their order are expected. The energy is minimised until a step gains under 3 meV, or for at most 16 steps (twice, if those still gain over 30), in PBEsol from the ground state's orbitals, and then in each other functional from the last one's. That aims at the state which grows out of the ground state, though where the hole pulls an empty level down, electrons can drift into it. Charges are Bader's, from critic2, and count the hole's own. They're only a rough guide to a shift, since a hole makes its atom's basin swell, and the border between two atoms of one element moves easily. So a species' gain of Bader electrons overstates what the hole draws from the slab, most of all where its atom is bonded to the surface. A bond here is a distance within about 0.4 Å of the sum of two covalent radii.", "scale": "The calculation gives only differences, so each functional is made to match one measured line of each element, which no shift depends on: I 3d5/2 at 627.56 eV in HI gas (as given by Beach, 1985); C 1s at 290.84 eV in CH4 gas (as given by Wang and Chong, 2025); O 1s at 539.9 eV in H2O gas (as given by Ozaki et al., 2016); Si 2p3/2 at 107.1 eV in SiH4 gas (our estimate from the 107.3 eV that Ozaki et al., 2016 give for Si 2p, which we take for the doublet's centre).", "known_errors": "Our lab check was on OH, water and small molecules on oxides, half of them on TiO₂. r²SCAN missed 14 measured shifts between two lines of one element in one sample by 0.30 eV on average, or 11% of their mean size (HSE06 by 0.31 eV and PBEsol by 0.29 eV), and by 1.1 at most, and had the right sign in 14 of the 14 of 0.2 eV or more. It missed 4 distances between lines of unlike elements by 0.34 eV on average, or 0.16% (HSE06 by 0.26 eV and PBEsol by 0.53 eV), and by 0.5 at most. That met our own marks. It had no case like this one, with such a species on this sort of substrate, so these values' errors may be larger. On the molecules by which we chose the PAW files, r²SCAN's shifts differed on average from those of all-electron PySCF, whose whole core relaxes, by 0.05 eV for I (1%; 3 molecules; 0.32 eV in the final-state part alone), 0.05 eV for C (1%; 10 molecules; 0.03 eV in the final-state part alone), 0.03 eV for O (2%; 8 molecules; 0.05 eV in the final-state part alone) and 0.18 eV for Si (7%; 6 molecules; 0.11 eV in the final-state part alone). In tests on a few insulators and semiconductors, a line moved by 0.03 eV on average and 0.16 at most with the holes twice as far apart, at the same coverage (21 holes, in PBEsol); by 0.03 eV on average and 0.10 at most with a thicker slab (9 holes, in PBEsol); by 0.01 eV on average and 0.08 at most with a finer k-mesh (15 holes, in PBEsol); by 0.03 eV on average and 0.13 at most with a cutoff of 600 eV and exact projectors (9 holes, in r²SCAN). Between our thin slabs of one compound, the distance of the substrate's own lines from each other varies by up to about 0.4 eV (0.7 in SrTiO₃). No shift of a surface species from a free molecule was checked against measurements, and such a one also has the error of the face's vacuum level. The lines are for this coverage, and include the field of the species in the other cells. In three PBEsol tests outside metals, a quarter of the coverage moved a line by 0.14 to 0.37 eV, or 14 to 27% of the species' change to the vacuum level. A line also depends on its structure: bonds 0.02 Å shorter moved one molecule's Hf 4f by 0.22 eV.", "substrate": {"about": "Its own lines are of a hole on one atom near the clean slab's middle, which is only 5 Å under its outermost atoms, moved by their initial-state shifts to the mean of that element's atoms there.", "binding_energy_eV": {"Si 2p3/2": {"r²SCAN": 108.86, "HSE06": 108.91, "PBEsol": 108.59}, "O 1s": {"r²SCAN": 538.2, "HSE06": 538.17, "PBEsol": 538.16}}, "standard_deviation_of_those_atoms'_levels_in_r²SCAN_eV": {"Si": 0.18, "O": 0.16}, "electronic_permittivity_in_the_slab's_middle_in_r²SCAN": 2.3, "change_of_the_vacuum_level_from_the_clean_face's_in_r²SCAN_eV": 0.38}, "lines": [{"line": "I 3d5/2", "atom": "I1", "which_is": "I in EtI (which has no bond to the surface), bonded to C", "atoms_like_it_with_itself": 1, "bond_lengths_ang": {"C": [2.19]}, "hydrogen_bonds": ["accepted from O, 2.81 Å from the H", "accepted from O, 2.70 Å from the H"], "height_over_the_clean_face's_outermost_heavy_atom_ang": 0.0, "binding_energy_eV": {"r²SCAN": 626.13, "HSE06": 626.14, "PBEsol": 626.15}, "shifts": [{"from": "free EtI's I bonded to C", "eV": {"r²SCAN": -0.2, "HSE06": -0.22, "PBEsol": -0.24}, "initial-state_part_in_r²SCAN_eV": 0.7, "final-state_part_in_r²SCAN_eV": -0.9}], "in_r²SCAN": {"bader_charge_without_and_with_the_hole_e": [-0.08, 0.44], "species'_gain_of_bader_electrons_with_the_hole": 0.1, "correction_for_the_hole's_images_already_included_eV": 2.3}}, {"line": "C 1s", "atom": "C2", "which_is": "C in EtI (which has no bond to the surface), bonded to 2 H, C and I", "atoms_like_it_with_itself": 1, "bond_lengths_ang": {"H": [1.09, 1.09], "C": [1.5], "I": [2.19]}, "height_over_the_clean_face's_outermost_heavy_atom_ang": -1.3, "binding_energy_eV": {"r²SCAN": 291.03, "HSE06": 291.07, "PBEsol": 291.0}, "shifts": [{"from": "free EtI's C bonded to 2 H, C and I", "eV": {"r²SCAN": -0.6, "HSE06": -0.59, "PBEsol": -0.66}, "initial-state_part_in_r²SCAN_eV": 0.26, "final-state_part_in_r²SCAN_eV": -0.86}], "in_r²SCAN": {"bader_charge_without_and_with_the_hole_e": [-0.16, -1.09], "species'_gain_of_bader_electrons_with_the_hole": 0.08, "correction_for_the_hole's_images_already_included_eV": 2.25}}, {"line": "C 1s", "atom": "C3", "which_is": "C in EtI (which has no bond to the surface), bonded to 3 H and C", "atoms_like_it_with_itself": 1, "bond_lengths_ang": {"H": [1.09, 1.09, 1.1], "C": [1.5]}, "height_over_the_clean_face's_outermost_heavy_atom_ang": -1.2, "binding_energy_eV": {"r²SCAN": 290.23, "HSE06": 290.23, "PBEsol": 290.17}, "shifts": [{"from": "free EtI's C bonded to 3 H and C", "eV": {"r²SCAN": -0.88, "HSE06": -0.88, "PBEsol": -0.93}, "initial-state_part_in_r²SCAN_eV": -0.01, "final-state_part_in_r²SCAN_eV": -0.87}], "in_r²SCAN": {"bader_charge_without_and_with_the_hole_e": [0.0, -1.12], "species'_gain_of_bader_electrons_with_the_hole": 0.07, "correction_for_the_hole's_images_already_included_eV": 2.23}}], "agreement_of_the_functionals": {"shifts_whose_sign_they_agree_on": 3, "shifts_whose_sign_they_disagree_on": 0, "their_mean_span": "0.05 eV, or 10% of the shifts' mean size"}, "structure": {"about": "In Å, with z along the outward normal. The atoms with lines are numbered, and the rest of the species and the slab's nearest atoms follow.", "cell_ang": [[12.048, 0.0, 0.0], [-0.184, 12.041, 0.0], [0.0, 0.0, 21.0]], "atoms": ["I1 0.00 0.00 0.00", "C2 1.81 0.19 -1.22", "C3 2.42 1.56 -1.13", "H 3.31 1.57 -1.76", "H 2.73 1.80 -0.11", "H 1.74 2.34 -1.48", "H 2.44 -0.59 -0.81", "H 1.47 -0.07 -2.22", "O -0.06 -1.19 -3.94", "O 4.22 -2.39 -1.21", "O -0.05 4.07 -2.45", "O -0.32 1.47 -3.52", "H -2.14 1.63 -0.26", "O 5.11 -0.36 -2.64", "H -1.97 -1.97 -0.36", "O 5.21 -0.34 0.02", "H 5.51 0.58 -0.08", "Si 5.37 -1.26 -1.28", "Si -0.72 0.20 -4.50", "O 5.92 2.93 -2.99", "Si -0.84 3.02 -3.42", "O 6.36 1.95 -0.56", "O 5.09 4.23 -0.78", "Si 6.23 3.32 -1.43", "O 2.12 3.92 -4.58", "O 0.94 -3.52 -2.88"]}, "run_times": ["the ground state of a slab in VASP, in PBEsol and then r²SCAN and then HSE06, with its answer to a field (109 atoms): 734 s on 16 vCPUs (Intel Xeon).", "a core hole of a slab in VASP, in PBEsol and then r²SCAN and then HSE06, 3 runs (109 atoms): 444 to 706 s each on 16 vCPUs (AMD EPYC)."]}